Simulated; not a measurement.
{"formula": "Bi2TeI", "space_group": "R-3m", "property": "spin–orbit splittings at the band edges", "method": {"name": "r²SCAN with spin–orbit coupling", "program": "dft", "known_error": "In our tests on 11 semiconductors with no atom heavier than tellurium, r²SCAN's split-off energies were typically 5% under the measured ones (in Carrier and Wei, arXiv:cond-mat/0403409), while its gaps are usually too narrow, and its spin splittings have had only one test against measurement (Sakano et al., arXiv:1205.3005)."}, "notes": ["The bands, and so the gap, were made self-consistent with spin–orbit coupling, with no atom moved.", "The remaining notes are on the crystal's structure and ground state.", "Without spin–orbit coupling, the gap in r²SCAN+rVV10 of a compound of Pb, Bi or Po can be far wider than the real one, as it is in PbTe and Bi₂Te₃.", "With spin–orbit coupling a gap in r²SCAN+rVV10 is usually too narrow, so it needn't be nearer the real one than the gap without."], "structure": {"cell": {"a": 4.374, "c": 55.272}, "sites": [["Bi", "6c", 0, 0, 0.0585], ["Bi", "6c", 0, 0, 0.1818], ["Te", "6c", 0, 0, 0.3055], ["I", "6c", 0, 0, 0.4296]], "relaxed_in": "r²SCAN+rVV10", "starting_structure": "a calculated one from the Materials Project"}, "values": {"r²SCAN_gap_without_the_coupling_eV": 0.16, "r²SCAN_gap_with_the_coupling_eV": 0.0}, "ground_state": {"method": "r²SCAN+rVV10", "program": "dft", "energy_above_hull_meV_per_atom": 20, "magnetic_order": "none"}, "notes_on_the_results": {"notes": ["With the coupling any gap is under 0.05 eV in this functional, so there are no band edges to tell of."]}, "run_times": {"this_property": ["r²SCAN single point, 2 runs (8 atoms): 9 s (169 k-points) and 11 s (49 k-points) on 4 vCPUs (AMD EPYC).", "r²SCAN single point with band energies, 3 runs (8 atoms, 100 k-points): from 10 s (bands at 17 k-points) to 32 s (bands at 56 k-points) on 4 vCPUs (AMD EPYC), summing to 53 s.", "r²SCAN+SOC single point with band energies (8 atoms, 64 k-points, with a search for the band edges over many further k-points): 22 s on 16 vCPUs (AMD EPYC).", "Together these used 11 vCPU-minutes."]}}